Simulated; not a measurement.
{"series": "added HX (1.5 per nm², or 1 for each (1×1) cell of the unreconstructed face), on a rearranged form of hydroxylated β-Ga₂O₃(010), with terminal OH and bridging OH", "what_changes": "the halogen X", "about": "These values are gathered from the members' own records, and the series may have further members that aren't given here. A pair of members is compared in the methods that have both. The methods disagree on it if two put it in opposite orders, each by more than any stated margin, and it's otherwise too close to tell if one is within that margin. Signs are counted likewise. A percentage is null where the mean size is within the margin. Agreement between methods doesn't show that they're right.", "quantities": [{"quantity": "the mean energy of HX(g) → HX(surface, split or whole), in eV", "methods_and_checks": ["r²SCAN+rVV10, on the lowest structures that a search on learned potentials and DFT's relaxations found. A mean or a change counts from the starting surface. RPBE, rev-vdW-DF2 and HSE06 are single points on the r²SCAN+rVV10 structures and lattice, and of those only rev-vdW-DF2 has dispersion. The cell keeps the untreated lattice, so a modified layer can be strained. Energies have no zero-point, thermal or spin–orbit terms, and none is a barrier. These values haven't been checked against measurements. The starting surface is a rearranged form, which a search with nothing added found below the surface as it was first made."], "members": [{"member": "F", "note": "The added atoms lie on the surface, and break none of its back bonds. Still whole: 0 of the 2 HF. Formed, and still on the surface: 1 H₂O.", "r²SCAN+rVV10": -1.3, "RPBE": -0.76, "rev-vdW-DF2": -1.11, "HSE06": -1.03}, {"member": "Cl", "note": "The added atoms lie on the surface, and break none of its back bonds. Still whole: 0 of the 2 HCl. Formed, and still on the surface: 1 H₂O.", "r²SCAN+rVV10": -1.4, "RPBE": -0.72, "rev-vdW-DF2": -1.22, "HSE06": -1.1}], "agreement": {"margin": 0.03, "all methods": {"on_each_member's_sign": {"agree": 2, "disagree": 0}, "on_each_pair's_order": {"agree": 0, "disagree": 1}}, "RPBE against r²SCAN+rVV10": {"on_each_member's_sign": {"agree": 2, "disagree": 0}, "on_each_pair's_order": {"agree": 0, "disagree": 1}, "mean_difference": 0.61, "mean_absolute_difference_as_percent_of_the_mean_size": 45.2, "mean_absolute_difference_in_changes_between_members_as_percent_of_their_mean_size": 140.0}, "rev-vdW-DF2 against r²SCAN+rVV10": {"on_each_member's_sign": {"agree": 2, "disagree": 0}, "on_each_pair's_order": {"agree": 1, "disagree": 0}, "mean_difference": 0.185, "mean_absolute_difference_as_percent_of_the_mean_size": 13.7, "mean_absolute_difference_in_changes_between_members_as_percent_of_their_mean_size": 10.0}, "HSE06 against r²SCAN+rVV10": {"on_each_member's_sign": {"agree": 2, "disagree": 0}, "on_each_pair's_order": {"agree": 1, "disagree": 0}, "mean_difference": 0.285, "mean_absolute_difference_as_percent_of_the_mean_size": 21.1, "mean_absolute_difference_in_changes_between_members_as_percent_of_their_mean_size": 30.0}}}, {"quantity": "the rise of the vacuum level over the slab's inside, in eV", "methods_and_checks": ["r²SCAN+rVV10, on the lowest structures that a search on learned potentials and DFT's relaxations found. A mean or a change counts from the starting surface. RPBE, rev-vdW-DF2 and HSE06 are single points on the r²SCAN+rVV10 structures and lattice, and of those only rev-vdW-DF2 has dispersion. The cell keeps the untreated lattice, so a modified layer can be strained. Energies have no zero-point, thermal or spin–orbit terms, and none is a barrier. These values haven't been checked against measurements. The starting surface is a rearranged form, which a search with nothing added found below the surface as it was first made."], "members": [{"member": "F", "r²SCAN+rVV10": 0.44, "RPBE": 0.43, "rev-vdW-DF2": 0.41, "HSE06": 0.46}, {"member": "Cl", "r²SCAN+rVV10": 0.63, "RPBE": 0.63, "rev-vdW-DF2": 0.59, "HSE06": 0.66}], "agreement": {"margin": 0.03, "all methods": {"on_each_member's_sign": {"agree": 2, "disagree": 0}, "on_each_pair's_order": {"agree": 1, "disagree": 0}}, "RPBE against r²SCAN+rVV10": {"on_each_member's_sign": {"agree": 2, "disagree": 0}, "on_each_pair's_order": {"agree": 1, "disagree": 0}, "mean_difference": -0.005, "mean_absolute_difference_as_percent_of_the_mean_size": 0.9, "mean_absolute_difference_in_changes_between_members_as_percent_of_their_mean_size": 5.3}, "rev-vdW-DF2 against r²SCAN+rVV10": {"on_each_member's_sign": {"agree": 2, "disagree": 0}, "on_each_pair's_order": {"agree": 1, "disagree": 0}, "mean_difference": -0.035, "mean_absolute_difference_as_percent_of_the_mean_size": 6.5, "mean_absolute_difference_in_changes_between_members_as_percent_of_their_mean_size": 5.3}, "HSE06 against r²SCAN+rVV10": {"on_each_member's_sign": {"agree": 2, "disagree": 0}, "on_each_pair's_order": {"agree": 1, "disagree": 0}, "mean_difference": 0.025, "mean_absolute_difference_as_percent_of_the_mean_size": 4.7, "mean_absolute_difference_in_changes_between_members_as_percent_of_their_mean_size": 5.3}}}, {"quantity": "the energy to take off H₂O(g), in eV", "methods_and_checks": ["r²SCAN+rVV10. Each value is one local removal from the lowest structure that a search found, with ligands from within 5 Å. What stays behind was only relaxed, so a value is an upper bound, and can jump by several eV between members with the atom that was within reach and how well its hole heals. All the methods share those structures, so their agreement doesn't make such a jump a trend in etching. None has been checked against a measurement. RPBE, rev-vdW-DF2 and HSE06 are single points on the r²SCAN+rVV10 structures and lattice, and of those only rev-vdW-DF2 has dispersion. The cell keeps the untreated lattice, so a modified layer can be strained. Energies have no zero-point, thermal or spin–orbit terms, and none is a barrier."], "members": [{"member": "F", "note": "Bonds cut: none. It had 2 of its 2 ligands already.", "r²SCAN+rVV10": 0.99, "RPBE": 0.47, "rev-vdW-DF2": 0.91, "HSE06": 0.74}, {"member": "Cl", "note": "Bonds cut: none. It had 2 of its 2 ligands already.", "r²SCAN+rVV10": 0.99, "RPBE": 0.45, "rev-vdW-DF2": 0.92, "HSE06": 0.73}], "agreement": {"margin": 0.03, "all methods": {"on_each_member's_sign": {"agree": 2, "disagree": 0}, "on_each_pair's_order": {"agree": 0, "disagree": 0, "too_close_to_tell": 1}}, "RPBE against r²SCAN+rVV10": {"on_each_member's_sign": {"agree": 2, "disagree": 0}, "on_each_pair's_order": {"agree": 0, "disagree": 0, "too_close_to_tell": 1}, "mean_difference": -0.53, "mean_absolute_difference_as_percent_of_the_mean_size": 53.5, "mean_absolute_difference_in_changes_between_members_as_percent_of_their_mean_size": null}, "rev-vdW-DF2 against r²SCAN+rVV10": {"on_each_member's_sign": {"agree": 2, "disagree": 0}, "on_each_pair's_order": {"agree": 0, "disagree": 0, "too_close_to_tell": 1}, "mean_difference": -0.075, "mean_absolute_difference_as_percent_of_the_mean_size": 7.6, "mean_absolute_difference_in_changes_between_members_as_percent_of_their_mean_size": null}, "HSE06 against r²SCAN+rVV10": {"on_each_member's_sign": {"agree": 2, "disagree": 0}, "on_each_pair's_order": {"agree": 0, "disagree": 0, "too_close_to_tell": 1}, "mean_difference": -0.255, "mean_absolute_difference_as_percent_of_the_mean_size": 25.8, "mean_absolute_difference_in_changes_between_members_as_percent_of_their_mean_size": null}}}]}